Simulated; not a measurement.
{"formula": "Sr2Cr(CO3)F5", "space_group": "P2_1/c", "property": "electric field gradients and quadrupole couplings", "method": {"name": "r²SCAN+U (U = 1 eV on Cr)", "program": "dft", "known_error": "In our tests on 74 crystals, none a known magnet or with a U, 83 quadrupole couplings lay typically 10% from the measured ones, but small ones can be far off, and in four salts with nearly degenerate d orbitals Fe's Mössbauer splittings were mostly 1.6 to 3 times too large."}, "notes": ["The gradients are for atoms at rest. Vzz is the tensor's principal value of largest size. A coupling is the size of eQVzz/h, for the isotope's tabulated quadrupole moment Q (Stone, IAEA, INDC(NDS)-0833, 2021). A site's number counts its element's sites in the structure's order.", "The gradients are those of the magnetic state, whose order, uneven filling of the orbitals or slight distortion can give a site a gradient or an asymmetry that the structure's symmetry forbids. Where it makes a site's atoms differ, the largest is given. An NQR line leaves out the hyperfine field of that order, which would split it.", "The remaining notes are on the crystal's structure and ground state.", "In our tests on five chlorides and bromides, the gap in r²SCAN with a U was up to 1.5 eV too narrow. We have tested no fluoride, whose gap may be several eV too narrow.", "r²SCAN+U can choose the wrong magnetic order, or give one to a crystal that really has none."], "caution": "Some of these results are doubtful; see the notes after them.", "structure": {"cell": {"a": 5.518, "b": 8.792, "c": 13.646, "beta": 105.71}, "sites": [["Sr", "4e", 0.1918, 0.1076, 0.4033], ["Sr", "4e", 0.1925, 0.6407, 0.4124], ["Cr", "4e", 0.3044, 0.6293, 0.6691], ["C", "4e", 0.3197, 0.1251, 0.6378], ["O", "4e", 0.0875, 0.1213, 0.5843], ["O", "4e", 0.3648, 0.1303, 0.7354], ["O", "4e", 0.4953, 0.1237, 0.5926], ["F", "4e", 0.0226, 0.1289, 0.9331], ["F", "4e", 0.1688, 0.7163, 0.236], ["F", "4e", 0.1745, 0.035, 0.2289], ["F", "4e", 0.3921, 0.7162, 0.085], ["F", "4e", 0.4146, 0.0128, 0.0846]], "relaxed_in": "r²SCAN+U (U = 1 eV on Cr)", "starting_structure": "a calculated one from the Materials Project"}, "values": {"sites": {"Sr1": {"Vzz_1e21_V_per_m2": 3.68, "asymmetry": 0.88, "isotope": "87Sr", "quadrupole_coupling_size_MHz": 27.1, "highest_NQR_line_MHz": 4.23}, "Sr2": {"Vzz_1e21_V_per_m2": -2.02, "asymmetry": 0.89, "isotope": "87Sr", "quadrupole_coupling_size_MHz": 14.9, "highest_NQR_line_MHz": 2.32}, "Cr": {"Vzz_1e21_V_per_m2": 0.59, "asymmetry": 0.25, "isotope": "53Cr", "quadrupole_coupling_size_MHz": 2.15, "highest_NQR_line_MHz": 1.08}, "C": {"Vzz_1e21_V_per_m2": 2.98, "asymmetry": 0.11}, "O1": {"Vzz_1e21_V_per_m2": 12.3, "asymmetry": 0.89, "Vzz_axis": "towards a neighbouring C", "isotope": "17O", "quadrupole_coupling_size_MHz": 7.6, "highest_NQR_line_MHz": 2.05}, "O2": {"Vzz_1e21_V_per_m2": 12.1, "asymmetry": 0.47, "Vzz_axis": "towards a neighbouring C", "isotope": "17O", "quadrupole_coupling_size_MHz": 7.47, "highest_NQR_line_MHz": 2.15}, "O3": {"Vzz_1e21_V_per_m2": 12.2, "asymmetry": 0.97, "Vzz_axis": "towards a neighbouring C", "isotope": "17O", "quadrupole_coupling_size_MHz": 7.57, "highest_NQR_line_MHz": 2.01}, "F1": {"Vzz_1e21_V_per_m2": 5.17, "asymmetry": 0.07}, "F2": {"Vzz_1e21_V_per_m2": 7.14, "asymmetry": 0.36}, "F3": {"Vzz_1e21_V_per_m2": 7.05, "asymmetry": 0.4}, "F4": {"Vzz_1e21_V_per_m2": 6.39, "asymmetry": 0.24}, "F5": {"Vzz_1e21_V_per_m2": 7.33, "asymmetry": 0.24}}}, "ground_state": {"method": "r²SCAN+U", "program": "dft", "energy_above_hull_meV_per_atom": 0, "magnetic_order": "ferromagnetic", "kind_of_order_is_decided_in_this_method": false}, "notes_on_the_results": {"notes": ["By Löwdin's projections, O1's p orbital along the axis of Vzz holds 1.42 electrons, and the two across it 1.73 each on average; O2's p orbital along the axis of Vzz holds 1.42 electrons, and the two across it 1.71 each on average; O3's p orbital along the axis of Vzz holds 1.42 electrons, and the two across it 1.72 each on average. These counts move charge from anions to cations, so they compare only between sites with like neighbours, and to about 0.03 electron. In our tests such counts followed large changes of a gradient, but not always those of about 10%.", "Where the asymmetry is near 1, Vzz's sign and axis say little.", "The remaining notes are on the crystal's structure and ground state.", "The magnetic order is undecided, since the lowest states are too close to rank with confidence.", "The gap depends on the order: in r²SCAN+U and on the same k-points, another state, with opposed spins and no net moment, has a gap that is 0.08 eV wider."]}, "run_times": {"this_property": ["r²SCAN+U single point with electric field gradients (48 atoms, 72 k-points, spin-polarised): 2.5 min on 16 vCPUs (Intel Xeon).", "r²SCAN+U single point (48 atoms, 72 k-points, spin-polarised): 2.9 min on 16 vCPUs (Intel Xeon).", "Together these used 85 vCPU-minutes."]}}